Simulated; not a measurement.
{"material": "amorphous Ga₀.₉Hf₀.₁O₁.₅₅ on Ge₇Sn", "family": "amorphous insulators on silicon, germanium and other cubic channels", "design": {"channel": "Ge7Sn", "host": "Ga", "guest": "Hf", "share": 0.1, "nitrogen": 0}, "what": "one periodic stack of amorphous Ga₀.₉Hf₀.₁O₁.₅₅ and Ge₇Sn(001), with two interfaces", "formula": "Ga54Hf6Sn12Ge76O109", "method": "A stack is periodic, with two abrupt interfaces on Ge₇Sn(001), and has no native oxide, interlayer, hydrogen or fixed charge. The insulator has just enough extra anions to take the electrons of the faces' cut bonds. The channel is an unstrained, ordered cell of eight atoms, and not a random alloy. The insulator was melted and quenched between the faces by the learned potential PET-MAD, with every mass set to 25 u, under restraints that keep the channel whole, its back bonds free of anions, the anions apart and the film unpolarised. Then r²SCAN relaxed it for up to about eight steps at one k-point, with the channel's inner planes held, and lined up the two sides by the potentials at their atoms. The insulator's edges are medians over 6 cells of the glass alone, which PET-MAD quenched and r²SCAN relaxed. They are from PBE0 with 1/ε∞ of exact exchange, in one snapshot of PET-MAD's zero-point and 300 K vibrations. The channel's edges are HSE06's at r²SCAN's lattice, with the valence edge raised as spin–orbit coupling raises r²SCAN's. The code is our DFT code, but for the channel's lattice and spin–orbit shift and the glass's ε∞, which are VASP's.", "check_against_measurements": {"summary": "This method failed its check, against internal photoemission from one group on 12 channels and photoemission from seven groups on silicon. Between channels, a change in the insulator's conduction edge over the channel's valence edge was 0.68 eV off (root mean square), where 0.5 was allowed and predicting no change gives 0.70. A change of insulator was 0.69 eV off for electrons, against 0.64, and 0.87 for holes, against 0.92. Without silica, both were about twice as far off as predicting no change. Against internal photoemission, the conduction edges of insulators other than silica lay 0.5 eV too low on silicon, on average, and 0.5 eV too high on germanium. Barriers for holes were 0.7 eV too high on average, and Al₂O₃'s and HfO₂'s on silicon 0.9 to 2.3 eV too high. Nine of the alloy channels weren't compared, SiGe among them. The channel's gap, which the barrier for electrons subtracts, is unchecked, as are the density, the permittivity and the bonds.", "properties": {}}, "caveats": ["The potential feels no long-range field, and it sets where the ions near the interface end up, and so the interface's dipole. Melting eight pairs again in r²SCAN moved their mean barriers by up to 0.7 eV, and the standard errors leave that out.", "A stack has a gap if r²SCAN gives it over 0.3 eV at its one k-point. The others are averaged in, and the mean is unsound if they are the majority.", "By our own rule, a cell is partly crystallised if its cations' strongest Bragg peak is over half a perfect crystal's. Glassy ones have 0.15 to 0.4 of it, and some lie between.", "The hybrid's gaps of these glasses can miss those of real films by about 2 eV either way. Silica's is 9.9 eV against a measured 8.9 (Afanas'ev and Stesmans, 2000)."], "caution": "Some of these results are doubtful; see the notes after them.", "this_stack": {"electron_barrier_ev": 0.809, "hole_barrier_ev": 4.044, "r2scan_gap_at_one_k_point_ev": 0.381}, "mean_of_all_stacks": {"electron_barrier_ev": 0.697, "hole_barrier_ev": 4.155, "percent_with_a_gap": 60.0}, "partly_crystallised": false, "strongest_bragg_peak_of_the_cations": 0.176, "mean_atom_of_the_channel_faces": {"bonds_to_insulator_anions": 2.125, "bonds_to_insulator_cations": 0.0, "bonds_along_the_face": 0.0, "share_with_under_four_bonds": 0.0}, "largest_force_left_ev_angstrom": 0.031, "quench_ps": 15.0, "structure_from_learned_potential": {"lattice_angstrom": [[11.592, 0.0, 0.0], [0.0, 11.592, 0.0], [0.0, 0.0, 32.837]], "sites_fractional": [["Ge", 0.9595, 0.9545, 0.4518], ["Ge", 0.2904, 0.2342, 0.4594], ["Ge", 0.0496, 0.5071, 0.4437], ["Ge", 0.2204, 0.7374, 0.4468], ["Ge", 0.5335, 0.0149, 0.4388], ["Ge", 0.7367, 0.2183, 0.4436], ["Ge", 0.4953, 0.4447, 0.4524], ["Ge", 0.7599, 0.7578, 0.4352], ["Ge", 0.1574, 0.3667, 0.3999], ["Sn", 0.3732, 0.1232, 0.3965], ["Ge", 0.1107, 0.8688, 0.4011], ["Sn", 0.3868, 0.6182, 0.4087], ["Ge", 0.6312, 0.3665, 0.4004], ["Sn", 0.894, 0.1182, 0.3996], ["Ge", 0.6333, 0.8785, 0.394], ["Sn", 0.8923, 0.6117, 0.3983], ["Ge", 0.0142, 0.263, 0.3549], ["Ge", 0.2377, 0.9901, 0.3551], ["Ge", 0.0021, 0.7518, 0.3516], ["Ge", 0.2558, 0.5034, 0.3546], ["Ge", 0.5044, 0.2558, 0.3531], ["Ge", 0.7538, 0.002, 0.352], ["Ge", 0.5025, 0.7514, 0.3559], ["Ge", 0.7475, 0.494, 0.3547], ["Ge", 0.125, 0.125, 0.3104], ["Ge", 0.375, 0.375, 0.3104], ["Ge", 0.125, 0.625, 0.3104], ["Ge", 0.375, 0.875, 0.3104], ["Ge", 0.625, 0.125, 0.3104], ["Ge", 0.875, 0.375, 0.3104], ["Ge", 0.625, 0.625, 0.3104], ["Ge", 0.875, 0.875, 0.3104], ["Ge", 0.0041, 0.9959, 0.2677], ["Ge", 0.2459, 0.2541, 0.2677], ["Ge", 0.0041, 0.4959, 0.2677], ["Ge", 0.2459, 0.7541, 0.2677], ["Ge", 0.5041, 0.9959, 0.2677], ["Ge", 0.7459, 0.2541, 0.2677], ["Ge", 0.5041, 0.4959, 0.2677], ["Ge", 0.7459, 0.7541, 0.2677], ["Ge", 0.125, 0.375, 0.2221], ["Sn", 0.375, 0.125, 0.2221], ["Ge", 0.125, 0.875, 0.2221], ["Sn", 0.375, 0.625, 0.2221], ["Ge", 0.625, 0.375, 0.2221], ["Sn", 0.875, 0.125, 0.2221], ["Ge", 0.625, 0.875, 0.2221], ["Sn", 0.875, 0.625, 0.2221], ["Ge", 0.0041, 0.2541, 0.1765], ["Ge", 0.2459, 0.9959, 0.1765], ["Ge", 0.0041, 0.7541, 0.1765], ["Ge", 0.2459, 0.4959, 0.1765], ["Ge", 0.5041, 0.2541, 0.1765], ["Ge", 0.7459, 0.9959, 0.1765], ["Ge", 0.5041, 0.7541, 0.1765], ["Ge", 0.7459, 0.4959, 0.1765], ["Ge", 0.125, 0.125, 0.1338], ["Ge", 0.375, 0.375, 0.1338], ["Ge", 0.125, 0.625, 0.1338], ["Ge", 0.375, 0.875, 0.1338], ["Ge", 0.625, 0.125, 0.1338], ["Ge", 0.875, 0.375, 0.1338], ["Ge", 0.625, 0.625, 0.1338], ["Ge", 0.875, 0.875, 0.1338], ["Ge", 0.0081, 0.9921, 0.0892], ["Ge", 0.2366, 0.2619, 0.0878], ["Ge", 0.0003, 0.4994, 0.0912], ["Ge", 0.2512, 0.7479, 0.0869], ["Ge", 0.4986, 0.0015, 0.0916], ["Ge", 0.7455, 0.2522, 0.09], ["Ge", 0.5062, 0.4909, 0.0884], ["Ge", 0.741, 0.7591, 0.0895], ["Ge", 0.1114, 0.3896, 0.0403], ["Sn", 0.3674, 0.1271, 0.0446], ["Ge", 0.1279, 0.876, 0.0411], ["Sn", 0.376, 0.6092, 0.0369], ["Ge", 0.6374, 0.3798, 0.0426], ["Sn", 0.8749, 0.1196, 0.0447], ["Ge", 0.6206, 0.8866, 0.0459], ["Sn", 0.8708, 0.6263, 0.0452], ["Ge", 0.9616, 0.2806, 0.9985], ["Ge", 0.2734, 0.9774, 0.9939], ["Ge", 0.0109, 0.7423, 0.9982], ["Ge", 0.2051, 0.5302, 0.988], ["Ge", 0.4916, 0.2655, 0.0007], ["Ge", 0.7234, 0.02, 0.9974], ["Ge", 0.49, 0.7778, 0.0006], ["Ge", 0.7639, 0.5037, 0.9887], ["O", 0.0094, 0.6463, 0.7091], ["O", 0.9757, 0.786, 0.5346], ["O", 0.7756, 0.1849, 0.9083], ["Ga", 0.1328, 0.7555, 0.5351], ["Ga", 0.8956, 0.9221, 0.9148], ["O", 0.9189, 0.2594, 0.6305], ["O", 0.03, 0.9773, 0.7795], ["Ga", 0.4811, 0.8401, 0.757], ["O", 0.8951, 0.7301, 0.7887], ["O", 0.03, 0.2351, 0.9541], ["Ga", 0.3897, 0.5112, 0.7048], ["Ga", 0.5289, 0.0125, 0.8425], ["Ga", 0.7802, 0.6441, 0.816], ["O", 0.7106, 0.2508, 0.6881], ["Ga", 0.9225, 0.1907, 0.7743], ["Ga", 0.5142, 0.3684, 0.5496], ["O", 0.9338, 0.3451, 0.8859], ["O", 0.9249, 0.6556, 0.6156], ["Ga", 0.6459, 0.8922, 0.9068], ["O", 0.8224, 0.8637, 0.58], ["O", 0.3695, 0.3313, 0.556], ["Ga", 0.3282, 0.9654, 0.5038], ["O", 0.6514, 0.1315, 0.8303], ["O", 0.109, 0.8761, 0.8403], ["Ga", 0.6178, 0.6251, 0.5127], ["O", 0.2299, 0.4771, 0.9362], ["O", 0.3868, 0.4008, 0.8855], ["O", 0.1754, 0.8547, 0.5782], ["O", 0.9084, 0.1256, 0.8254], ["O", 0.9896, 0.0454, 0.8958], ["O", 0.2375, 0.123, 0.5825], ["O", 0.2796, 0.99, 0.7828], ["O", 0.6113, 0.0298, 0.7104], ["O", 0.1738, 0.2909, 0.6736], ["Ga", 0.8276, 0.3339, 0.6714], ["Ga", 0.0806, 0.6197, 0.6103], ["Ga", 0.8633, 0.6766, 0.9135], ["Ga", 0.4951, 0.0933, 0.7434], ["Ga", 0.8688, 0.4372, 0.7623], ["O", 0.4166, 0.7313, 0.791], ["O", 0.2634, 0.4823, 0.8058], ["Hf", 0.0751, 0.2176, 0.8966], ["Ga", 0.3353, 0.3432, 0.9358], ["O", 0.7397, 0.6247, 0.5534], ["Ga", 0.8669, 0.7165, 0.5677], ["O", 0.2811, 0.6158, 0.727], ["O", 0.5504, 0.38, 0.8207], ["O", 0.0041, 0.0173, 0.5947], ["Ga", 0.1634, 0.0028, 0.6016], ["Hf", 0.2528, 0.5133, 0.8717], ["O", 0.9043, 0.4281, 0.7083], ["O", 0.6691, 0.3276, 0.5634], ["O", 0.0471, 0.4841, 0.6399], ["O", 0.6795, 0.6612, 0.4647], ["Ga", 0.6485, 0.2653, 0.7995], ["Ga", 0.8946, 0.7455, 0.7301], ["Ga", 0.2678, 0.9697, 0.7018], ["O", 0.0736, 0.2523, 0.7645], ["O", 0.1914, 0.3138, 0.488], ["O", 0.6412, 0.3526, 0.9088], ["O", 0.1221, 0.6317, 0.4685], ["O", 0.2509, 0.9385, 0.6456], ["Ga", 0.2887, 0.633, 0.7848], ["Ga", 0.4894, 0.0489, 0.5781], ["O", 0.8276, 0.5332, 0.9365], ["O", 0.4607, 0.2161, 0.9406], ["O", 0.5351, 0.7866, 0.9485], ["O", 0.5503, 0.4995, 0.5883], ["O", 0.2297, 0.8257, 0.4946], ["O", 0.5645, 0.0395, 0.9019], ["O", 0.8888, 0.4267, 0.5627], ["O", 0.5609, 0.4697, 0.5032], ["Ga", 0.9097, 0.5647, 0.6702], ["Ga", 0.6197, 0.177, 0.9254], ["O", 0.1539, 0.717, 0.7901], ["O", 0.7819, 0.0388, 0.6429], ["Ga", 0.2763, 0.1105, 0.8179], ["O", 0.3858, 0.376, 0.9873], ["O", 0.3353, 0.367, 0.726], ["O", 0.8421, 0.8599, 0.4649], ["O", 0.9521, 0.4438, 0.4775], ["Hf", 0.22, 0.2559, 0.5466], ["O", 0.6298, 0.8361, 0.6535], ["O", 0.5319, 0.2369, 0.7621], ["Ga", 0.8858, 0.1169, 0.6086], ["O", 0.2894, 0.255, 0.7905], ["O", 0.8297, 0.3512, 0.9755], ["Ga", 0.0284, 0.0154, 0.8381], ["Ga", 0.4869, 0.7102, 0.8474], ["O", 0.0924, 0.5883, 0.8653], ["Ga", 0.0006, 0.9955, 0.7243], ["O", 0.7587, 0.9506, 0.9504], ["Ga", 0.2039, 0.4101, 0.6418], ["O", 0.4912, 0.7006, 0.5265], ["O", 0.7766, 0.948, 0.8735], ["O", 0.2821, 0.1171, 0.4989], ["O", 0.4093, 0.7321, 0.6075], ["Ga", 0.6076, 0.6494, 0.9312], ["O", 0.3385, 0.6493, 0.8569], ["O", 0.0247, 0.2547, 0.5475], ["O", 0.7993, 0.2986, 0.7811], ["O", 0.5425, 0.5869, 0.8857], ["O", 0.4181, 0.8862, 0.7067], ["Hf", 0.7339, 0.4734, 0.5859], ["O", 0.4938, 0.0581, 0.6327], ["O", 0.9956, 0.0051, 0.5006], ["O", 0.8834, 0.1125, 0.727], ["Ga", 0.711, 0.9194, 0.613], ["Ga", 0.3627, 0.1049, 0.9127], ["O", 0.9413, 0.7902, 0.8827], ["O", 0.5363, 0.8568, 0.8621], ["O", 0.3362, 0.4956, 0.6494], ["O", 0.7506, 0.5391, 0.7734], ["Ga", 0.747, 0.1013, 0.6947], ["O", 0.356, 0.1088, 0.7156], ["O", 0.8718, 0.5894, 0.8571], ["O", 0.6399, 0.1094, 0.4639], ["O", 0.3909, 0.0923, 0.8564], ["Ga", 0.4817, 0.8121, 0.5623], ["O", 0.178, 0.6941, 0.6485], ["Ga", 0.9849, 0.466, 0.8546], ["O", 0.4248, 0.3149, 0.4665], ["Hf", 0.0255, 0.7255, 0.8348], ["O", 0.8093, 0.0901, 0.5598], ["Ga", 0.7852, 0.1005, 0.8606], ["O", 0.4852, 0.5017, 0.7528], ["O", 0.7886, 0.257, 0.4954], ["O", 0.1333, 0.364, 0.8578], ["O", 0.6253, 0.6696, 0.8173], ["O", 0.6252, 0.5607, 0.976], ["O", 0.5998, 0.7397, 0.7381], ["O", 0.1556, 0.6227, 0.563], ["O", 0.1634, 0.3716, 0.5901], ["Ga", 0.6971, 0.1808, 0.5365], ["Ga", 0.1589, 0.7002, 0.705], ["Ga", 0.9283, 0.9506, 0.5474], ["O", 0.1011, 0.6372, 0.9735], ["Ga", 0.5972, 0.6004, 0.7675], ["O", 0.4564, 0.9315, 0.474], ["O", 0.7899, 0.4693, 0.6422], ["O", 0.5955, 0.9188, 0.5748], ["Ga", 0.5406, 0.4298, 0.8747], ["Ga", 0.9263, 0.3348, 0.5146], ["O", 0.523, 0.5964, 0.6731], ["Hf", 0.219, 0.2223, 0.7235], ["Ga", 0.6399, 0.7027, 0.6848], ["O", 0.1778, 0.8485, 0.7248], ["Ga", 0.1486, 0.3581, 0.8006], ["O", 0.383, 0.9398, 0.556], ["O", 0.9081, 0.8828, 0.7063], ["Ga", 0.2676, 0.7968, 0.6196], ["O", 0.3572, 0.8528, 0.0036], ["O", 0.7913, 0.6616, 0.6953], ["O", 0.7186, 0.7409, 0.9074], ["O", 0.1414, 0.1287, 0.8459], ["Ga", 0.8031, 0.3493, 0.9177], ["O", 0.9953, 0.4503, 0.7978], ["O", 0.9259, 0.7898, 0.9562], ["O", 0.2883, 0.9934, 0.9409], ["O", 0.1334, 0.0696, 0.7064], ["Ga", 0.5232, 0.9519, 0.6701], ["Ga", 0.1654, 0.8828, 0.7828], ["O", 0.5435, 0.1574, 0.5435], ["Ga", 0.4533, 0.5797, 0.6219], ["O", 0.5136, 0.979, 0.7843], ["Ga", 0.0046, 0.3556, 0.5947], ["Ga", 0.4234, 0.3574, 0.7751], ["O", 0.6324, 0.1375, 0.9812], ["O", 0.2427, 0.222, 0.9164]]}, "structure_after_r2scan": {"lattice_angstrom": [[11.592, 0.0, 0.0], [0.0, 11.592, 0.0], [0.0, 0.0, 32.837]], "sites_fractional": [["Ge", 0.9671, 0.9536, 0.4509], ["Ge", 0.3068, 0.2226, 0.4618], ["Ge", 0.054, 0.4992, 0.4432], ["Ge", 0.223, 0.7297, 0.4476], ["Ge", 0.5384, 0.0037, 0.4387], ["Ge", 0.7362, 0.2121, 0.4429], ["Ge", 0.4993, 0.4419, 0.4514], ["Ge", 0.7683, 0.7569, 0.4351], ["Ge", 0.1654, 0.3588, 0.3997], ["Sn", 0.3805, 0.1162, 0.3975], ["Ge", 0.115, 0.8611, 0.4019], ["Sn", 0.3874, 0.6138, 0.4084], ["Ge", 0.6339, 0.3632, 0.4004], ["Sn", 0.8974, 0.1178, 0.4], ["Ge", 0.6401, 0.8728, 0.393], ["Sn", 0.8961, 0.6072, 0.399], ["Ge", 0.0157, 0.2645, 0.3543], ["Ge", 0.2381, 0.9895, 0.3552], ["Ge", 0.0015, 0.7498, 0.3515], ["Ge", 0.2521, 0.5011, 0.3538], ["Ge", 0.5038, 0.255, 0.3532], ["Ge", 0.7553, 0.003, 0.3516], ["Ge", 0.5036, 0.7508, 0.3551], ["Ge", 0.7484, 0.4937, 0.3543], ["Ge", 0.125, 0.125, 0.3104], ["Ge", 0.375, 0.375, 0.3104], ["Ge", 0.125, 0.625, 0.3104], ["Ge", 0.375, 0.875, 0.3104], ["Ge", 0.625, 0.125, 0.3104], ["Ge", 0.875, 0.375, 0.3104], ["Ge", 0.625, 0.625, 0.3104], ["Ge", 0.875, 0.875, 0.3104], ["Ge", 0.0041, 0.9959, 0.2677], ["Ge", 0.2459, 0.2541, 0.2677], ["Ge", 0.0041, 0.4959, 0.2677], ["Ge", 0.2459, 0.7541, 0.2677], ["Ge", 0.5041, 0.9959, 0.2677], ["Ge", 0.7459, 0.2541, 0.2677], ["Ge", 0.5041, 0.4959, 0.2677], ["Ge", 0.7459, 0.7541, 0.2677], ["Ge", 0.125, 0.375, 0.2221], ["Sn", 0.375, 0.125, 0.2221], ["Ge", 0.125, 0.875, 0.2221], ["Sn", 0.375, 0.625, 0.2221], ["Ge", 0.625, 0.375, 0.2221], ["Sn", 0.875, 0.125, 0.2221], ["Ge", 0.625, 0.875, 0.2221], ["Sn", 0.875, 0.625, 0.2221], ["Ge", 0.0041, 0.2541, 0.1765], ["Ge", 0.2459, 0.9959, 0.1765], ["Ge", 0.0041, 0.7541, 0.1765], ["Ge", 0.2459, 0.4959, 0.1765], ["Ge", 0.5041, 0.2541, 0.1765], ["Ge", 0.7459, 0.9959, 0.1765], ["Ge", 0.5041, 0.7541, 0.1765], ["Ge", 0.7459, 0.4959, 0.1765], ["Ge", 0.125, 0.125, 0.1338], ["Ge", 0.375, 0.375, 0.1338], ["Ge", 0.125, 0.625, 0.1338], ["Ge", 0.375, 0.875, 0.1338], ["Ge", 0.625, 0.125, 0.1338], ["Ge", 0.875, 0.375, 0.1338], ["Ge", 0.625, 0.625, 0.1338], ["Ge", 0.875, 0.875, 0.1338], ["Ge", 0.0078, 0.9915, 0.0899], ["Ge", 0.2377, 0.2595, 0.0877], ["Ge", 0.0009, 0.4991, 0.0915], ["Ge", 0.2535, 0.7467, 0.0875], ["Ge", 0.4962, 0.0019, 0.0924], ["Ge", 0.7485, 0.2504, 0.0927], ["Ge", 0.5077, 0.4906, 0.09], ["Ge", 0.7422, 0.7588, 0.0899], ["Ge", 0.1119, 0.3881, 0.0405], ["Sn", 0.3706, 0.1279, 0.0436], ["Ge", 0.1322, 0.8774, 0.0429], ["Sn", 0.3808, 0.6088, 0.0379], ["Ge", 0.6521, 0.3875, 0.0483], ["Sn", 0.8725, 0.1185, 0.0455], ["Ge", 0.6187, 0.8875, 0.0472], ["Sn", 0.8752, 0.6288, 0.0455], ["Ge", 0.9628, 0.2765, 0.0005], ["Ge", 0.2722, 0.975, 0.9956], ["Ge", 0.0214, 0.7408, 0.0009], ["Ge", 0.2106, 0.5258, 0.9903], ["Ge", 0.5205, 0.2634, 0.0113], ["Ge", 0.7169, 0.0221, 0.9993], ["Ge", 0.4916, 0.7777, 0.0024], ["Ge", 0.7773, 0.4991, 0.9902], ["O", 0.0071, 0.6318, 0.711], ["O", 0.9778, 0.7796, 0.5351], ["O", 0.7671, 0.1655, 0.911], ["Ga", 0.1348, 0.7466, 0.5357], ["Ga", 0.8968, 0.9144, 0.9187], ["O", 0.9197, 0.2478, 0.6306], ["O", 0.0262, 0.9655, 0.7812], ["Ga", 0.4784, 0.8261, 0.7594], ["O", 0.8913, 0.7184, 0.7905], ["O", 0.021, 0.2254, 0.9552], ["Ga", 0.3843, 0.4967, 0.7081], ["Ga", 0.5233, 0.9928, 0.8452], ["Ga", 0.7771, 0.6303, 0.8174], ["O", 0.7102, 0.2383, 0.6871], ["Ga", 0.9171, 0.1752, 0.7769], ["Ga", 0.5109, 0.3793, 0.548], ["O", 0.9259, 0.3299, 0.8867], ["O", 0.9242, 0.6474, 0.6168], ["Ga", 0.6476, 0.8758, 0.9094], ["O", 0.8231, 0.8558, 0.5803], ["O", 0.373, 0.3243, 0.5568], ["Ga", 0.3371, 0.9544, 0.5054], ["O", 0.6459, 0.118, 0.8323], ["O", 0.1033, 0.8621, 0.8413], ["Ga", 0.6204, 0.6266, 0.513], ["O", 0.2413, 0.4643, 0.94], ["O", 0.3864, 0.3874, 0.8859], ["O", 0.1767, 0.8431, 0.5802], ["O", 0.9021, 0.1093, 0.8278], ["O", 0.9892, 0.035, 0.8985], ["O", 0.2363, 0.1148, 0.5845], ["O", 0.2739, 0.9717, 0.7826], ["O", 0.6085, 0.0202, 0.7126], ["O", 0.1656, 0.2818, 0.677], ["Ga", 0.8273, 0.3226, 0.6711], ["Ga", 0.0792, 0.6092, 0.6116], ["Ga", 0.8706, 0.6737, 0.9189], ["Ga", 0.4908, 0.0803, 0.7457], ["Ga", 0.8651, 0.4219, 0.7636], ["O", 0.414, 0.7184, 0.793], ["O", 0.2615, 0.461, 0.8071], ["Hf", 0.0693, 0.2052, 0.8986], ["Ga", 0.3497, 0.3233, 0.9373], ["O", 0.7424, 0.6164, 0.554], ["Ga", 0.8699, 0.7093, 0.5683], ["O", 0.2772, 0.6008, 0.7309], ["O", 0.5484, 0.3696, 0.8226], ["O", 0.0048, 0.0074, 0.595], ["Ga", 0.1642, 0.9922, 0.6027], ["Hf", 0.2488, 0.4928, 0.8753], ["O", 0.9003, 0.4151, 0.7093], ["O", 0.6622, 0.3234, 0.561], ["O", 0.0445, 0.4737, 0.641], ["O", 0.6769, 0.6744, 0.4661], ["Ga", 0.643, 0.2521, 0.8018], ["Ga", 0.8926, 0.7313, 0.7319], ["Ga", 0.264, 0.9561, 0.7047], ["O", 0.0676, 0.2383, 0.7667], ["O", 0.2016, 0.3014, 0.4879], ["O", 0.641, 0.3403, 0.9089], ["O", 0.1242, 0.6254, 0.4693], ["O", 0.247, 0.9272, 0.6483], ["Ga", 0.2859, 0.6176, 0.79], ["Ga", 0.4938, 0.0339, 0.5811], ["O", 0.8516, 0.5323, 0.9413], ["O", 0.449, 0.1915, 0.9292], ["O", 0.5416, 0.7767, 0.9505], ["O", 0.5496, 0.4952, 0.5904], ["O", 0.2332, 0.8168, 0.4957], ["O", 0.5713, 0.019, 0.9016], ["O", 0.8869, 0.4121, 0.5631], ["O", 0.5632, 0.4732, 0.5024], ["Ga", 0.9084, 0.552, 0.6713], ["Ga", 0.6058, 0.1636, 0.9244], ["O", 0.1489, 0.7002, 0.7928], ["O", 0.782, 0.0265, 0.6445], ["Ga", 0.2697, 0.0914, 0.8179], ["O", 0.4291, 0.3601, 0.9835], ["O", 0.3301, 0.3523, 0.7288], ["O", 0.8448, 0.865, 0.4637], ["O", 0.9562, 0.4364, 0.4777], ["Hf", 0.2245, 0.2458, 0.5471], ["O", 0.6325, 0.8237, 0.6577], ["O", 0.5249, 0.2239, 0.7651], ["Ga", 0.8852, 0.1043, 0.6095], ["O", 0.2834, 0.237, 0.7923], ["O", 0.8278, 0.3444, 0.9769], ["Ga", 0.0239, 0.0014, 0.8404], ["Ga", 0.483, 0.6935, 0.8492], ["O", 0.0901, 0.5729, 0.8682], ["Ga", 0.9962, 0.9828, 0.7261], ["O", 0.7547, 0.9464, 0.9539], ["Ga", 0.1994, 0.398, 0.6443], ["O", 0.49, 0.6888, 0.5303], ["O", 0.7804, 0.9316, 0.8765], ["O", 0.2953, 0.1078, 0.5022], ["O", 0.4059, 0.7193, 0.6115], ["Ga", 0.6097, 0.6376, 0.9336], ["O", 0.3334, 0.6262, 0.8544], ["O", 0.0303, 0.248, 0.5461], ["O", 0.7942, 0.2839, 0.7826], ["O", 0.5359, 0.5767, 0.8893], ["O", 0.4163, 0.8729, 0.7092], ["Hf", 0.7335, 0.4642, 0.5854], ["O", 0.4864, 0.0427, 0.6357], ["O", 0.0003, 0.0005, 0.5008], ["O", 0.8787, 0.099, 0.7291], ["Ga", 0.7151, 0.9022, 0.6164], ["Ga", 0.3385, 0.0906, 0.9111], ["O", 0.9456, 0.7798, 0.886], ["O", 0.5358, 0.8375, 0.8638], ["O", 0.3339, 0.4814, 0.6525], ["O", 0.7486, 0.5255, 0.7744], ["Ga", 0.7441, 0.0898, 0.696], ["O", 0.3519, 0.0958, 0.7178], ["O", 0.8718, 0.5798, 0.8577], ["O", 0.6406, 0.1036, 0.4635], ["O", 0.3795, 0.0627, 0.857], ["Ga", 0.4793, 0.7981, 0.5666], ["O", 0.1758, 0.6807, 0.6509], ["Ga", 0.9784, 0.4536, 0.8571], ["O", 0.4365, 0.3114, 0.469], ["Hf", 0.0206, 0.7088, 0.8377], ["O", 0.812, 0.085, 0.56], ["Ga", 0.7776, 0.0833, 0.8627], ["O", 0.4799, 0.4873, 0.7556], ["O", 0.7889, 0.249, 0.4952], ["O", 0.1279, 0.3515, 0.8598], ["O", 0.6213, 0.6479, 0.8201], ["O", 0.6364, 0.5428, 0.9755], ["O", 0.5983, 0.7252, 0.7412], ["O", 0.1528, 0.6134, 0.5642], ["O", 0.165, 0.3589, 0.5923], ["Ga", 0.6959, 0.1736, 0.5363], ["Ga", 0.1571, 0.684, 0.7076], ["Ga", 0.9287, 0.9455, 0.5466], ["O", 0.1141, 0.6386, 0.9752], ["Ga", 0.5939, 0.5838, 0.7697], ["O", 0.4615, 0.92, 0.4743], ["O", 0.7894, 0.4578, 0.6419], ["O", 0.5952, 0.9001, 0.5803], ["Ga", 0.5396, 0.4204, 0.8765], ["Ga", 0.9271, 0.3253, 0.5136], ["O", 0.5209, 0.5837, 0.6763], ["Hf", 0.214, 0.2092, 0.7258], ["Ga", 0.6382, 0.6887, 0.688], ["O", 0.1732, 0.8331, 0.7265], ["Ga", 0.1426, 0.3437, 0.8027], ["O", 0.3853, 0.9272, 0.5584], ["O", 0.9065, 0.8684, 0.7081], ["Ga", 0.2643, 0.7856, 0.6227], ["O", 0.3601, 0.8518, 0.9987], ["O", 0.7901, 0.648, 0.6968], ["O", 0.7225, 0.7272, 0.91], ["O", 0.1375, 0.1145, 0.8474], ["Ga", 0.7993, 0.3229, 0.9203], ["O", 0.9902, 0.4358, 0.7998], ["O", 0.9314, 0.7921, 0.9598], ["O", 0.2613, 0.9884, 0.9423], ["O", 0.1295, 0.0562, 0.7086], ["Ga", 0.5221, 0.938, 0.6727], ["Ga", 0.1584, 0.8658, 0.7845], ["O", 0.5489, 0.1321, 0.5444], ["Ga", 0.4504, 0.5672, 0.6255], ["O", 0.5109, 0.9651, 0.7865], ["Ga", 0.0058, 0.3417, 0.5939], ["Ga", 0.4152, 0.3447, 0.7786], ["O", 0.6235, 0.1469, 0.9821], ["O", 0.2333, 0.2178, 0.9184]]}, "definitions": "The barrier for holes is the channel's valence edge less the insulator's, and that for electrons is the insulator's conduction edge less the channel's. By our own rule, the glass's valence edge passes over one filled level for every 20 anions, which in oxides usually puts it 0.2 to 0.7 eV under the highest, and with nitrogen can put it further. Its conduction edge passes over up to as many empty levels that are spread over fewer than ten atoms.", "notes_on_the_results": {"caveats": ["The channel has next to no gap in this calculation, and any that the real one has would lower the barrier for electrons."]}, "run_times": ["r²SCAN and HSE06 on the channel's crystal in our DFT code (8 atoms): 55 s on 16 vCPUs (Intel Xeon).", "melt, quench and vibrations of the glass with PET-MAD, 6 runs (120 atoms): 2,593 to 2,874 s each on 4 vCPUs (AMD EPYC).", "r²SCAN relaxation of the glass in our DFT code, 6 runs (120 atoms): 208 to 909 s each on 16 vCPUs (AMD EPYC, Intel Xeon).", "levels of the glass in our DFT code, once with HSE06 and twice with dielectric-dependent PBE0, 6 runs (120 atoms): 415 to 1,217 s each on 16 vCPUs (AMD EPYC, Intel Xeon).", "melt and quench of the insulator on the channel with PET-MAD, 10 runs (257 atoms): 720 to 2,070 s each on 16 vCPUs (AMD EPYC, Intel Xeon).", "r²SCAN relaxation of the stack in our DFT code, 10 runs (257 atoms): 458 to 1,048 s each on 16 vCPUs (AMD EPYC, Intel Xeon)."]}